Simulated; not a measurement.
{"formula": "Y3HfCo8", "space_group": "R3m", "property": "Bader charges", "method": {"name": "r²SCAN, with Bader's analysis of the density", "program": "our DFT code", "known_error": "In our tests on over 100 crystals, our DFT code's and VASP's mean charges of an element differed by 0.01 e in the median, and by about 0.3 e at most, in perchlorates, where our DFT code's match a calculation with all the electrons."}, "notes": ["Sites are numbered by element in the order of the structure's list, and are given only where an element's atoms differ by 0.05 e or more.", "A Bader charge is not an oxidation state: in a salt it's usually smaller, and in an alloy it also counts how the atoms share the space.", "Our own script averages the atoms' charges, and gives any maximum of the density on a bond between two like atoms of a non-metal or metalloid to those atoms.", "Electrons between the atoms, as in an electride, count as an atom's unless the density has a maximum there.", "The values leave out spin–orbit coupling.", "The remaining notes are on the crystal's structure and ground state.", "r²SCAN puts the magnetic metals Cr, Fe and Co too low in energy beside many of their compounds, so one that has been made can seem unstable, most of all where that element is among its competing phases.", "r²SCAN can give a metal moments that are too large, or that the real one lacks, and can choose the wrong order."], "structure": {"cell": {"a": 5.068, "c": 24.23}, "sites": [["Y", "3a", 0, 0, 0], ["Y", "3a", 0, 0, 0.1265], ["Y", "3a", 0, 0, 0.498], ["Hf", "3a", 0, 0, 0.624], ["Co", "3a", 0, 0, 0.3115], ["Co", "3a", 0, 0, 0.8115], ["Co", "9b", 0.164, 0.836, 0.8984], ["Co", "9b", 0.1703, 0.8297, 0.3918]], "relaxed_in": "r²SCAN", "starting_structure": "a calculated one from the Alexandria database"}, "values": {"mean_charges_e": {"Y": 1.45, "Hf": 1.36, "Co": -0.71}, "charges_of_unlike_sites_e": {"Co1": -0.62, "Co2": -0.75, "Co3": -0.73, "Co4": -0.72}, "mean_basin_volumes_Å3": {"Y": 14.2, "Hf": 14.8, "Co": 15.3}}, "ground_state": {"method": "r²SCAN", "program": "our DFT code", "energy_above_hull_meV_per_atom": 76, "magnetic_order": "ferromagnetic"}, "run_times": {"this_property": ["Our DFT code, r²SCAN single point with Bader charges (12 atoms, 500 k-points, spin-polarised): 72 s on 16 vCPUs (Intel Xeon)."]}}